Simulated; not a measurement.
{"material": "amorphous Si₇₀Al₂₂Zr₈ oxynitride with 44% N", "nominal_atomic_percent": {"Al": 8.63, "N": 26.74, "O": 34.03, "Si": 27.46, "Zr": 3.14}, "how_its_cells_were_made": "The learned potential PET-MAD-S 1.6 cooled 6 melts of about 99 atoms (starting temperature 3800 to 4200 K) at 83 to 92 K/ps, with its pressure corrected to DFT's, to 45% of their starting temperature, and then to 300 K in a few ps. VASP, in r²SCAN+rVV10 without spin, then relaxed each glass's atoms and volume at 0 K. Springs kept the hot anions from pairing. So fast a quench leaves more disorder than a real glass has, and the composition may really crystallise or unmix.", "cell": "Number 3 of 6. One cell's values scatter about the glass's.", "atoms_in_the_cell": {"Al": 9, "N": 27, "O": 33, "Si": 27, "Zr": 3}, "structure": {"method": "A learned potential's quench, last relaxed in r²SCAN+rVV10 by our DFT code.", "cubic_cell_side_angstrom": 10.57, "positions_angstrom": {"Al": [[6.92, 1.31, 0.56], [9.21, 3.66, 7.04], [6.5, 3.9, 7.43], [10.55, 5.43, 4.78], [8.58, 3.74, 9.65], [3.82, 3.5, 6.94], [5.21, 10.23, 3.6], [7.16, 5.84, 1.02], [6.21, 6.25, 9.16]], "N": [[2.6, 0.52, 0.26], [5.12, 1.58, 1.39], [4.03, 1.02, 3.93], [4.63, 8.73, 4.51], [4.06, 5.03, 5.66], [3.59, 7.37, 6.49], [10.0, 4.84, 8.41], [1.25, 1.66, 4.5], [5.49, 6.63, 0.31], [9.4, 1.31, 4.25], [10.42, 6.29, 0.21], [8.29, 0.24, 1.42], [4.38, 6.27, 2.69], [7.23, 8.67, 0.1], [8.43, 2.4, 0.18], [1.39, 3.18, 10.4], [4.74, 3.7, 3.32], [0.21, 1.59, 1.74], [9.16, 6.59, 5.32], [5.84, 0.77, 9.64], [5.35, 5.25, 7.92], [1.17, 5.6, 6.32], [7.84, 5.48, 9.87], [5.6, 8.8, 2.19], [2.83, 8.68, 2.42], [10.09, 1.97, 6.99], [1.5, 8.82, 10.47]], "O": [[2.36, 5.72, 4.09], [2.65, 10.1, 5.7], [7.85, 3.1, 8.2], [0.72, 10.04, 3.11], [1.26, 10.35, 8.18], [6.92, 10.55, 3.75], [7.04, 5.22, 3.98], [2.52, 4.3, 8.24], [6.33, 6.77, 5.83], [0.27, 7.79, 2.1], [1.47, 6.61, 8.81], [7.96, 10.05, 8.3], [7.41, 1.14, 6.03], [9.87, 9.25, 6.26], [6.53, 7.76, 8.35], [10.02, 3.81, 5.33], [4.9, 9.89, 6.95], [6.78, 4.3, 1.65], [8.97, 8.8, 3.84], [4.22, 9.01, 10.55], [7.1, 2.57, 3.74], [3.86, 4.5, 0.23], [2.62, 6.62, 0.62], [10.37, 5.37, 3.0], [2.69, 2.56, 2.18], [8.36, 6.81, 1.9], [9.12, 7.72, 8.85], [0.84, 7.89, 4.58], [7.73, 4.6, 6.35], [10.3, 0.4, 9.99], [3.84, 2.45, 9.39], [5.38, 2.63, 7.1], [2.96, 2.18, 6.3]], "Si": [[1.09, 5.28, 7.96], [5.65, 8.39, 0.52], [7.71, 8.61, 9.06], [7.63, 5.9, 5.33], [4.18, 2.19, 2.71], [3.91, 5.07, 3.85], [4.41, 1.27, 10.4], [4.04, 5.92, 0.97], [9.77, 8.17, 5.08], [4.98, 6.26, 6.58], [2.85, 9.34, 0.81], [9.36, 6.19, 9.41], [3.88, 9.04, 5.98], [1.27, 10.35, 9.76], [2.76, 1.09, 5.13], [9.98, 6.44, 1.88], [4.33, 7.98, 3.05], [1.32, 7.11, 10.35], [9.46, 1.21, 0.71], [6.47, 3.93, 3.18], [2.61, 6.14, 5.72], [1.65, 2.11, 1.03], [2.83, 3.66, 9.81], [0.21, 0.96, 3.31], [1.24, 8.55, 3.12], [10.44, 2.19, 5.35], [7.72, 1.23, 4.45]], "Zr": [[6.16, 0.67, 7.59], [7.82, 9.11, 2.27], [9.9, 0.08, 7.64]]}}, "density": {"method": "The volume that VASP's r²SCAN+rVV10 gave after the learned potential's quench.", "known_error": "It was 4% from the measured density (root mean square) in 45 oxide glasses and dense films.", "g_per_cm3": 3.07}, "thermal_conductivity": {"method": "Calculated by the harmonic theory of Allen and Feldman, in r²SCAN+rVV10 without spin, by our plane-wave PAW DFT code. That relaxed the cell's atoms again at its volume, to 0.003 eV/Å, and found its force constants by perturbation theory, at 500 eV and Γ. They were interpolated to 4×4×4 wavevectors, with the long-ranged forces of the Born charges. A mode's diffusivity sums its couplings to the others by the heat flux, and we gave that sum's delta function a Gaussian's standard deviation of 1.6 meV, which is four spacings of the lower half of the modes. The modes have Bose–Einstein statistics, and the structure is frozen at every temperature. Anharmonicity, the long free paths of sound waves, any electrons' heat and a film's interfaces are left out.", "known_error": "It usually reads low, and it failed its check on films. For about 55 bulk oxide glasses at room temperature, it gave a median 0.8 of the measured value, and 0.65 to 1.1 for eight in ten. About a quarter of those were measured as diffusivities, which we multiplied by our own heat capacities. For 19 oxide and nitride films the median was 0.8 too, but that range was 0.5 to 1.6, and it predicted the changes between one laboratory's films no better than assuming none. In–Zn and In–Ga–Zn oxides read 0.45 to 0.75, and no oxide of Hf or Zr could be checked. Other temperatures are nearly unchecked, and the cold values can be much lower still, as Si₃N₄'s was at 100 K.", "at_300_k_w_per_m_k": 1.09, "along_x_y_and_z_at_300_k_w_per_m_k": [1.17, 1.07, 1.02], "by_temperature_w_per_m_k": {"100 K": 0.467, "150 K": 0.697, "200 K": 0.867, "250 K": 0.993, "300 K": 1.09, "400 K": 1.22, "500 K": 1.3, "600 K": 1.35}}, "dielectric_response": {"method": "Perturbation theory in r²SCAN+rVV10 by our DFT code, on a shifted 2×2×2 mesh, with the ions' part from the harmonic modes at Γ. One soft mode can dominate that part in a cell.", "known_error": "These weren't themselves checked against measurements. In 356 oxide cells both constants were a median 2% above those of a method in VASP, whose static constant erred by about 25% against measured oxides. That one was 1.6 to 1.8 times too high for five of nine films with much La or Zr, and only 0.4 to 0.6 of the four highest measured constants, those of Nb₂O₅, SrTa₂O₆, LaLuO₃ and a bismuth borate.", "electronic_dielectric_constant": 3.36, "static_dielectric_constant": 7.77, "mean_born_charges_e": {"Al": 2.79, "N": -2.29, "O": -1.98, "Si": 3.27, "Zr": 4.54}}, "run_times": ["r²SCAN+rVV10 relaxation, perturbation theory with a field and Allen–Feldman sums in our DFT code (99 atoms): 411 s on 16 vCPUs (AMD EPYC)."]}